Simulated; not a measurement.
{"formula": "PdZn", "space_group": "P4/mmm", "property": "electric field gradients and quadrupole couplings", "method": {"name": "r²SCAN", "program": "our DFT code", "known_error": "In our tests on 74 crystals, 83 quadrupole couplings of various elements lay typically 10% from the measured ones, and within 25% four times in five, though small ones can be far off."}, "notes": ["The gradients are for atoms at rest. Vzz is the tensor's principal value of largest size. A coupling is the size of eQVzz/h, for the isotope's tabulated quadrupole moment Q (Stone, IAEA, INDC(NDS)-0833, 2021).", "The gradient at Pd is what is left of large parts that cancel. In our repeats of gradients over 0.3 × 10²¹ V/m² that passed our other checks, our DFT code's and VASP's sizes differed by over a quarter at 3 of 36 sites of Pd and 12 of 55 of Pt.", "The remaining notes are on the crystal's structure and ground state.", "A real form can lie above another if it is made at high pressure or temperature. DFT can also misrank two forms, as r²SCAN puts rutile above anatase, and hcp Co above bcc."], "caution": "Some of these results are doubtful; see the notes after them.", "values": {"sites": {"Pd": {"Vzz_1e21_V_per_m2": -1.4, "asymmetry": 0.0, "isotope": "105Pd", "quadrupole_coupling_size_MHz": 22.4, "highest_NQR_line_MHz": 6.71}, "Zn": {"Vzz_1e21_V_per_m2": 0.85, "asymmetry": 0.0, "Vzz_axis": "along c (towards a neighbouring Zn)", "isotope": "67Zn", "quadrupole_coupling_size_MHz": 2.52, "highest_NQR_line_MHz": 0.756}}}, "structure": {"cell": {"a": 3.093, "c": 2.911}, "sites": [["Pd", "1a", 0, 0, 0], ["Zn", "1d", 0.5, 0.5, 0.5]], "relaxed_in": "r²SCAN", "starting_structure": "a calculated one from the Open Quantum Materials Database"}, "ground_state": {"method": "r²SCAN", "program": "our DFT code", "energy_above_hull_meV_per_atom": 9, "magnetic_order": "none"}, "notes_on_the_results": {"notes": ["At Pd, a coarser mesh of k-points may change the gradient by up to a quarter, or by 0.04 × 10²¹ V/m² where it is small.", "The remaining notes are on the crystal's structure and ground state.", "The crystal's relaxation began in space group Pmma with 4 atoms in the primitive cell, and ended within 0.03 Å of the higher symmetry of space group P4/mmm.", "The crystal lies 9 meV per atom above another structure of this formula, one from the Materials Project in space group P4/mmm too, with much the same sites.", "The lower structure of this formula is probably the crystal itself, calculated on other k-points, so the energy above the hull may be only their error."]}, "run_times": {"this_property": ["Our DFT code, r²SCAN single point with electric field gradients, 2 runs (2 atoms): 20 s (13,718 k-points) and 41 s (35,152 k-points) on 4 vCPUs (Intel Xeon)."]}}